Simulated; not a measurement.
{"formula": "K2Os3WO12", "space_group": "Cm", "property": "relaxed structure and formation energy", "method": {"name": "r²SCAN", "program": "dft", "known_error": "On oxides and halides in our tests, it missed measured formation enthalpies by 0.07 eV per atom and volumes by 1% on average. Its competing phases and elements may have used any of our builds. Put on one zero, their energies agreed within 0.13 meV per atom in nine of ten, but about one magnetic run in fifty ended in another state."}, "notes": ["A learned potential took the relaxation's first steps, and DFT finished it. No distortion of lower symmetry was looked for, except any that an order of spins or orbitals brings, so the crystal may be unstable against one.", "The values with spin–orbit coupling rest on a further run, with no atom moved and the spins started along c. All the others leave it out.", "The hull is built from a list of measured and predicted phases of these elements, in the same method. Most of those were relaxed by a learned potential and then loosely by DFT, which in a few left the potential's cell as it was.", "In our tests the cohesive energies of 22 transition metals missed by 0.4 eV per atom on average, and a compound carries its elements' errors in proportion.", "A label such as K1 counts that element's sites, in the structure's order.", "The formation energy is relative to bcc K, hcp Os, bcc W and O₂ molecules.", "Our list of phases has no other structure of this formula, so none was compared.", "Its gap is called direct or indirect in the zone of the magnetic cell, which is twice as large as the crystal's primitive cell and folds its bands.", "Its band edges weren't searched for again with spin–orbit coupling, so its gap with that may be too wide. Its two gaps alone don't show whether spin–orbit coupling has inverted the bands.", "With spin–orbit coupling a gap in r²SCAN is usually too narrow, unless the bands are inverted, so it needn't be nearer the real one than the gap without.", "The magnetic orders were compared without spin–orbit coupling, which is strong on Os, and can change which is lowest.", "r²SCAN can choose the wrong magnetic order, or give one to a crystal that really has none."], "caution": "Some of these results are doubtful; see the notes after them.", "values": {"formation_energy_eV_per_atom": -1.584, "energy_above_hull_meV_per_atom": 27, "cohesive_energy_eV_per_atom": 5.37, "band_gap_eV": 0.24, "gap_is_direct": false, "least_direct_gap_eV": 0.31, "density_g_per_cm3": 6.44, "volume_Å3_per_atom": 14.67, "magnetic_order": "antiferromagnetic", "kind_of_order_is_decided_in_this_method": true, "net_moment_μB_per_formula_unit": 0.0, "formation_energy_with_spin_orbit_eV_per_atom": -1.586, "band_gap_with_spin_orbit_eV": 0.1, "dimensions_of_bonding": 3, "is_polar": true, "nearest_neighbours_Å": {"W–O": 1.82, "Os–O": 1.87, "K–O": 2.79}, "neighbours": {"K1": "11 O at 2.79 to 3.64 Å [4 more O at 3.70 to 3.74 Å]", "K2": "7 O (6 at 2.81 to 3.06 and 1 at 3.44 Å) [6 more O at 3.64 to 3.73 Å]", "Os1 and Os2": "6 O at 1.87 to 2.05 Å [OsO₆ octahedron, angles 85 to 95°]", "W": "6 O at 1.82 to 2.04 Å [WO₆ octahedron, uneven bonds, angles 84 to 95°]", "O1": "2 Os at 1.94 Å (135° apart) and 2 K at 2.85 and 3.05 Å", "O2": "1 Os at 1.87 Å, 1 W at 2.04 Å (Os–O–W 139°) and 1 K at 2.87 Å", "O3 and O5": "1 W at 1.82 to 1.89 Å, 1 Os at 1.93 to 2.05 Å (W–O–Os 140 to 145°) and 1 K at 3.24 to 3.46 Å", "O4": "2 Os at 1.92 Å (138° apart) and 2 K at 3.14 and 3.44 Å", "O6": "2 Os at 1.91 and 1.93 Å (136° apart) and 1 K at 2.81 Å", "O7": "1 W at 1.91 Å, 1 Os at 1.96 Å (W–O–Os 136°) and 2 K at 2.79 and 3.06 Å", "O8": "2 Os at 1.87 and 1.89 Å (146° apart)"}, "shortest_distances_of_other_pairs_Å": {"Os–Os": 3.56, "Os–W": 3.59, "K–Os": 3.7, "K–W": 3.79}, "lowest_mixture_of_other_formulas": [{"formula": "KOs2O6", "space_group": "P-1", "share_of_atoms": 0.5, "formation_energy_eV_per_atom": -1.335, "structure_is_from": "the Materials Project"}, {"formula": "K2W2O7", "space_group": "P2_1/c", "share_of_atoms": 0.306, "formation_energy_eV_per_atom": -2.396, "structure_is_from": "the Materials Project"}, {"formula": "Os2O5", "space_group": "C2/c", "share_of_atoms": 0.194, "formation_energy_eV_per_atom": -1.088, "structure_is_from": "OQMD"}], "energy_above_that_mixture_meV_per_atom": 27}, "structure": {"cell": {"a": 12.389, "b": 7.156, "c": 7.3, "beta": 125.31}, "sites": [["K", "2a", 0, 0, 0], ["K", "2a", 0.2509, 0, 0.7564], ["Os", "2a", 0.5928, 0, 0.4112], ["Os", "4b", 0.3473, 0.2503, 0.4282], ["W", "2a", 0.6015, 0, 0.9182], ["O", "2a", 0.274, 0, 0.3629], ["O", "2a", 0.5289, 0, 0.1076], ["O", "2a", 0.6621, 0, 0.7428], ["O", "2a", 0.9154, 0, 0.503], ["O", "4b", 0.2204, 0.3138, 0.1173], ["O", "4b", 0.2217, 0.3093, 0.4948], ["O", "4b", 0.4696, 0.1872, 0.7468], ["O", "4b", 0.4712, 0.1843, 0.3716]], "relaxed_in": "r²SCAN", "before_relaxation": {"source": "a calculated one from the Alexandria database", "space_group": "R-3m", "cell": {"a": 7.211, "c": 18.111}, "sites": [["K", "6c", 0, 0, 0.3699], ["Os", "9d", 0.5, 0, 0.5], ["W", "3a", 0, 0, 0], ["O", "18h", 0.1263, 0.8737, 0.1818], ["O", "18h", 0.1301, 0.8699, 0.9405]]}}, "notes_on_the_results": {"notes": ["The crystal's relaxation began in space group R-3m with 18 atoms in the primitive cell, and didn't keep that symmetry.", "Through its 6 O, each Os shares corners with 4 Os (Os–O–Os 135 to 146°) and 2 W. Through its 6 O, W shares corners with 6 Os. That count leaves out K.", "Against the structure on which the magnetic orders were first compared, the lowest one's relaxation strains the crystal by up to 1.1% and shifts atoms by up to 0.58 Å.", "Without a U, the gap in r²SCAN of a compound with moments on an open d shell can be several times too narrow."]}, "run_times": {"relaxation_and_ground_state": ["The learned potential PET-MAD, first guess at the structure, which DFT may not use (18 atoms): 11 s on 4 vCPUs (AMD EPYC).", "r²SCAN single point, 4 runs (18 atoms): from 15 s (5×5×5 k-mesh, light settings) to 32 s (5×5×5 k-mesh, spin-polarised, light settings) on 4 vCPUs (Intel Xeon), summing to 1.7 min.", "r²SCAN single point, 12 runs (spin-polarised): from 12 s (36 atoms, 64 k-points, light settings) to 2.4 min (36 atoms, 200 k-points) on 16 vCPUs (Intel Xeon), summing to 9.7 min.", "r²SCAN relaxation, 6 runs (spin-polarised): from 41 s (18 atoms, 196 k-points, 7 steps) to 3.2 min (36 atoms, 72 k-points, 8 steps) on 16 vCPUs (Intel Xeon), summing to 8.3 min.", "r²SCAN single point, 2 runs (36 atoms, spin-polarised): 2.5 min (24 k-points) and 3.7 min (64 k-points, light settings) on 16 vCPUs (Intel Xeon).", "r²SCAN single point with band energies, 4 runs (36 atoms, spin-polarised): from 18 s (24 k-points, bands at 16 k-points) to 4.1 min (108 k-points, bands at 93 k-points) on 16 vCPUs, summing to 9.7 min.", "r²SCAN+SOC single point with band energies (36 atoms, 24 k-points, bands at 16 k-points): 2.5 min on 16 vCPUs (Intel Xeon).", "Together these used 9.8 vCPU-hours."]}}